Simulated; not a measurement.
{"step": "SiH2N(CH3)2* → N(CH3)2* + SiH2*", "face": "CoSi₂(111)", "about": "Part of a network of reactions for the thermal atomic layer deposition of CoSi2 on itself. The slab was cut from the crystal at rev-vdW-DF2's lattice (a = 5.349 Å), and is 10.7 Å thick, with its lowest 50% of atoms held and Si outermost. In rev-vdW-DF2 it had the lowest surface energy of 18 endings of 9 low-index faces that aren't polar, each in its smallest cell, at chemical potentials midway between those of the film's equilibria with its two neighbouring solids. In rev-vdW-DF2's tests of this slab with Cl, CO and an adatom, a finer k-mesh than the energies' moved an energy of adsorption by up to 0.02 eV (1.6%), a wider cell (where the site was the same) by 0.01 eV (1.2%), and more held layers by 0.09 eV (7.5%), where the percentages are of those energies' mean size.", "method": "Plane-wave PAW DFT in our DFT code. rev-vdW-DF2 made the structures and vibrations, from starts that learned potentials proposed, and r²SCAN+rVV10, optB88-vdW and RPBE are single points on those structures. optB88-vdW is close kin to rev-vdW-DF2, so their agreement shows little, and RPBE has no dispersion, so it binds large fragments too weakly. A star marks what is adsorbed. Each fragment is alone in its cell on a clean face, where a film that grows is crowded and rough. Energies are electronic, with no zero-point energy unless they say so. The slab is Co36Si72, with its lowest 54 atoms held, in a cell of 1.12 nm² by 27.5 Å, with a dipole correction. Its k-mesh is 2×2 shifted for structures and 3×3 shifted for energies, which are extrapolated from a Gaussian smearing of 0.2 eV. Each energy had a search for lower electronic states. rev-vdW-DF2's also tested for a magnet, and the other methods have spin only where it found one. Wavenumbers are with the slab held still, so by the reduced mass the stretch of a bond to one of its atoms is too low, by up to about half where that atom is much the lighter. Reactants and products are each at their lowest found, and apart, from runs that aren't among those timed here. Atoms count as bonded within 1.22 times the sum of their covalent radii plus 0.1 Å, and hollows of different stacking aren't told apart.", "search": "The learned potential PET-MAD began 18 scans and 40 guesses with the bonds half made, and refined the lowest, which it also tried at 24 other places. Another learned potential climbed from 32 copies of the lowest tops. DFT tried 1 of the lowest paths, and a lower one may exist. Moves between sites and conformers are taken to be faster than the step. One calculator jumped between all these structures, which is the likely cause of any warning on its trajectory's energy.", "known_errors": ["Against 15 barriers of small molecules on Ru, Rh, Ir and NiAl, derived from measurements (three are those of functionals that match molecular beams, one of them RPBE), the mean absolute error was 0.41 eV (46% of the mean size) in rev-vdW-DF2, 0.50 (55%) in r²SCAN+rVV10, 0.35 (39%) in optB88-vdW and 0.16 (18%) in RPBE. On average rev-vdW-DF2 put the 7 from the gas 0.56 eV (77%) too low, the 5 splittings on the surface 0.29 eV (31%) too low and the 3 recombinations 0.28 eV (22%) too high. In rev-vdW-DF2, 29 differences between them of over 0.2 eV (0.87 on average) were 58% off, and 86% had the right sign. So rev-vdW-DF2 missed our pass mark (0.2 eV and 25%, with differences under 50% off and 85% right in sign). RPBE met it. Trends between faces are barely tested. No measured case had a halogen, a precursor or a large ligand, or was on Mo or a silicide.", "A random 162 steps were searched again on PET-MAD alone, about three times as hard and from another seed. In rev-vdW-DF2 its top was over 0.1 eV lower (about 14% of a typical barrier) in 24, and that much higher in 11. Only 10 of the lower ones were converged saddles that lead to the products, and those were at most 0.5 eV lower.", "As a test of the program alone, VASP made r²SCAN+rVV10 single points on the same structures for 1099 steps of smaller fragments without spin. Its barriers differed from our DFT code's by a mean 0.004 eV (0.6% of their mean size), and by at most 0.03."], "outcome": "The top is a saddle that was converged on DFT's forces, with a negative curvature along its mode. DFT relaxations from its two sides gave the structures before and after it. Those could stop at 0.05 eV/Å, so either may be a shelf and no true minimum.", "top_above_the_reactants_eV": {"rev-vdW-DF2": 0.75, "r²SCAN+rVV10": 0.79, "optB88-vdW": 0.73, "RPBE": 0.76, "range": "0.06 eV, 8% of their mean size (0.06 eV without RPBE)"}, "reaction_energy_eV": {"rev-vdW-DF2": 0.31, "r²SCAN+rVV10": 0.21, "optB88-vdW": 0.35, "RPBE": 0.35, "range": "0.14 eV, 46% of their mean size (0.14 eV without RPBE)", "signs": "agree"}, "rates": {"about": "By transition-state theory, at kT/h over the highest in free energy of the top and the two sides, with no tunnelling, diffusion or count of equivalent paths. Where two fragments meet, a constant is per site, and is to be multiplied by both coverages. The adsorbate's atoms vibrate harmonically on a rigid slab, with imaginary modes and those under 50 cm⁻¹ raised to that, which understates the entropy of what is loosely bound.", "°C": [200, 300, 400], "forward": {"rev-vdW-DF2_zero_point_change_to_the_top_eV": -0.07, "rev-vdW-DF2_prefactor_over_the_top_at_300_°C_per_s": "1.3e+13", "log10_rate_constant_per_s": {"rev-vdW-DF2": [5.8, 7.1, 8.1], "r²SCAN+rVV10": [5.4, 6.8, 7.8], "optB88-vdW": [6.0, 7.3, 8.2], "RPBE": [5.7, 7.0, 8.0], "range": [0.6, 0.5, 0.4], "range_without_RPBE": [0.6, 0.5, 0.4]}}, "backward": {"rev-vdW-DF2_zero_point_change_to_the_top_eV": -0.03, "rev-vdW-DF2_prefactor_over_the_top_at_300_°C_per_s": "1.0e+13", "log10_rate_constant_per_s": {"rev-vdW-DF2": [8.6, 9.4, 9.9], "r²SCAN+rVV10": [7.1, 8.2, 8.9], "optB88-vdW": [9.2, 9.9, 10.4], "RPBE": [8.9, 9.6, 10.2], "range": [2.1, 1.7, 1.5], "range_without_RPBE": [2.1, 1.7, 1.5]}}}, "in_rev-vdW-DF2": {"apart": {"SiH2N(CH3)2*": "N to 1 Si; Si to 1 Co and 2 Si", "N(CH3)2*": "N to 1 Co and 1 Si", "SiH2*": "Si to 1 Co and 2 Si"}, "along_the_path": {"before": {"eV_against_the_top_on_the_structures_mesh": -0.76, "parting_N5–Si10_Å": 1.9, "bonded": "N to 1 Si; Si to 1 Co and 2 Si"}, "top": {"eV_against_the_top_on_the_structures_mesh": 0.0, "parting_N5–Si10_Å": 2.92, "bonded": "N to 1 Si; Si to 1 Co and 2 Si"}, "after": {"eV_against_the_top_on_the_structures_mesh": -0.4, "parting_N5–Si10_Å": 3.49, "bonded": "N to 1 Co and 1 Si; Si to 1 Co and 1 Si"}}, "at_the_top": {"bonds_to_the_slab_Å": {"N5–Si(s)": [1.77], "Si10–Co(s)": [2.28], "Si10–Si(s)": [2.33, 2.8]}, "own_bonds_Å": {"C1–N5": 1.46, "N5–C6": 1.45, "Si10–H11": 1.5, "Si10–H12": 1.5}, "bader_charge_e": -0.46, "bader_charges_e": {"C1": 0.33, "N5": -1.38, "C6": 0.33, "Si10": 1.48}, "work_function_eV": {"clean": 5.15, "with_it": 4.51}, "d_band_centre_of_the_bonded_atoms_when_clean_eV": -1.26, "largest_move_of_a_slab_atom_Å": 0.22, "wavenumbers_cm-1": "112i 72 94 130 146 184 218 272 281 309 337 464 508 516 626 903 935 1035 1063 1107 1146 1230 1384 1406 1413 1423 1430 1452 2104 2120 2871 2881 2928 2934 3000 3008", "structure_Å": "C1 0.00 0.00 2.56; H2 -0.53 0.77 1.98; H3 1.04 0.33 2.71; H4 -0.48 -0.07 3.55; N5 -0.05 -1.29 1.89; C6 0.59 -2.34 2.66; H7 1.69 -2.22 2.68; H8 0.22 -2.31 3.70; H9 0.35 -3.33 2.24; Si10 -2.95 -1.04 1.63; H11 -3.23 -0.04 2.72; H12 -2.61 -2.35 2.26; Si(s) -0.59 -1.53 0.21; Co(s) -2.46 -0.43 -0.51; Si(s) -4.56 -1.53 0.02"}}, "run_times": ["a search for a fragment's poses with the learned potential PET-MAD (120 atoms): 1,013 s on 16 vCPUs (AMD EPYC).", "a search for a step's saddles with the learned potential PET-MAD (120 atoms): 1,699 s on 16 vCPUs (AMD EPYC).", "rev-vdW-DF2 search for a saddle and its ends in our DFT code, with the learned potential PET-MAD choosing the steps (120 atoms): 497 s on 16 vCPUs (AMD EPYC).", "rev-vdW-DF2 relaxation of a slab in our DFT code (108 atoms): 32 s on 16 vCPUs (AMD EPYC).", "rev-vdW-DF2 single point on a slab in our DFT code, with a search for lower electronic states, 3 runs (108 to 120 atoms): 19 to 503 s each on 16 vCPUs (AMD EPYC).", "r²SCAN+rVV10 single point on a slab in our DFT code, with a search for lower electronic states, 2 runs (108 to 120 atoms): 115 to 230 s each on 16 vCPUs (AMD EPYC).", "optB88-vdW single point on a slab in our DFT code, with a search for lower electronic states, 2 runs (108 to 120 atoms): 45 to 88 s each on 16 vCPUs (AMD EPYC).", "RPBE single point on a slab in our DFT code, with a search for lower electronic states, 2 runs (108 to 120 atoms): 34 to 60 s each on 16 vCPUs (AMD EPYC, Intel Xeon).", "searches for saddles and their ends with a learned potential, and not DFT (120 atoms): 22 s on one shared H100.", "rev-vdW-DF2 force constants of an adsorbate by finite differences in our DFT code, 2 runs (120 atoms): 811 to 1,051 s each on 16 vCPUs (AMD EPYC)."]}